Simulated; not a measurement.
{"formula": "RbSr2Cr2F11", "space_group": "I4/mmm", "property": "band gap", "method": {"name": "HSE06, without phonons or spin–orbit coupling", "program": "dft", "known_error": "In our tests on 44 magnetic insulators of 3d metals, HSE06 missed the measured gap, mostly an edge of absorption, by 0.7 eV on average, and was usually too wide."}, "notes": ["Excitations within a partly filled d shell can absorb light far below this gap.", "Coordinates of k are in the reciprocal axes of the conventional cell.", "The remaining notes are on the crystal's structure and ground state.", "r²SCAN+U can choose the wrong magnetic order, or give one to a crystal that really has none."], "structure": {"cell": {"a": 5.726, "c": 14.971}, "sites": [["Rb", "2a", 0, 0, 0], ["Sr", "4d", 0, 0.5, 0.25], ["Cr", "4e", 0, 0, 0.3727], ["F", "2b", 0, 0, 0.5], ["F", "4e", 0, 0, 0.2472], ["F", "16m", 0.2343, 0.2343, 0.3624]], "relaxed_in": "r²SCAN+U (U = 1 eV on Cr)", "starting_structure": "a calculated one, made by putting other elements into a structure from the Materials Project or the Crystallography Open Database and relaxing it with the learned potential PET-OMat"}, "values": {"band_gap_eV": 5.96, "gap_type": "indirect", "valence_top_at": "zone-boundary point k = (0.5, 0.5, 0)", "conduction_bottom_at": "zone-boundary point k = (0, 0, 1)", "least_direct_gap_eV": 6.02, "least_direct_gap_at": "zone-boundary point k = (0, 0, 1)", "sizes_of_the_largest_moments_within_atomic_spheres_μB": {"Cr": 2.39}}, "ground_state": {"method": "r²SCAN+U", "program": "dft", "energy_above_hull_meV_per_atom": 4, "band_gap_eV": 4.18, "magnetic_order": "antiferromagnetic"}, "run_times": {"this_property": ["HSE06 single point with band energies (16 atoms, 32 k-points, bands at 3 k-points, spin-polarised): 61 s on 16 vCPUs (AMD EPYC)."]}}